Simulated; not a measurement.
{"conductor": "CoSi2 (fluorite)", "boundary": "Σ7 (321)[-111] symmetric tilt boundary", "disorientation_deg": 38.2, "series": ["The resistance of grain boundaries in CoSi2 (fluorite): symmetric tilt about [-111]", "The resistance of grain boundaries in CoSi2 (fluorite): symmetric tilt about [11-2]", "The resistance of the Σ7 (321)[-111] symmetric tilt boundary in cubic conductors"], "method": "Landauer transmission at zero bias between two semi-infinite perfect crystals, from plane-wave PAW DFT in our DFT code, in r²SCAN, PBEsol and LAK (the meta-GGA of Lebeda, Aschebrock and Kümmel), all on one structure. The junction's potential comes from a slab of 204 atoms, with about 15 Å or more of each crystal, k-points that span 38 Å or more, a Gaussian smearing of 0.1 eV and no search for lower electronic states. The program then solved that slab again with Fermi–Dirac occupations at 300 K, on k-points that it chose for an error of 1% in the resistance (336 inequivalent ones in r²SCAN, where the table of runs counts the first run's). Each crystal's potential comes from a bulk run of its own. The plane waves fade out smoothly around 510 eV in r²SCAN, 390 eV in PBEsol and 570 eV in LAK. The conductance per area, G, is averaged over the electrons' energies at 300 K, with the atoms at rest, and is summed over 386 inequivalent k-points in r²SCAN, which the program refined. With G₁ and G₂ the perfect crystals' ballistic conductances, the specific resistance is 1/G − (1/G₁ + 1/G₂)/2, a formula that takes the arriving electrons' directions to be randomised. 1 fΩ m² is 10⁻¹⁵ Ω m².", "structure_found_by": "The clean boundary is flat, ordered and at 0 K. 2,411 trials on interatomic potentials, ranked by the learned potential PET-MAD, proposed its forms, at the crystal's own composition. r²SCAN relaxed the best in a periodic bicrystal, whose boundaries are about 12 Å apart, and this is the lowest that ended soundly, or the simplest that ties with it. It was then set between two perfect crystals at r²SCAN's lattice, which were held at the offset of that bicrystal's grains, and r²SCAN relaxed the 19 Å between them again, in a slab with about 7 Å or more of each.", "tests": "On 15 ordered grain boundaries in 11 conductors, 25 Å of each crystal in the slab changed the resistance by at most 0.5%. Relaxing a region about 10 Å thicker around each of those boundaries changed its resistance by at most 2%. As a second code, SIESTA with TBtrans repeated 200 of our smaller ordered boundaries in PBEsol, on the same structures and by the same formula. Of those, 95 had a guest, and 183 were drawn at random. It gave no result on 2 more. Our DFT code's whole resistance differed from SIESTA's by a median 1.3%, and by at most 20%.", "lab_check": "We found no usable measurement of the resistance of a boundary or fault in such a compound. On elemental metals' clean boundaries this method missed its lab check, as in earlier studies, since real polycrystals resisted up to several times as much.", "results": {"r²SCAN": {"specific_resistance_fOhm_m2": 1.97, "conductance_per_fOhm_m2": 0.3111, "perfect_crystal's_ballistic_conductance_per_fOhm_m2": 0.807, "percent_of_channels_reflected": 61.4, "program's_estimate_of_the_k_sum's_error_in_the_conductance_percent": 0.6}, "PBEsol": {"specific_resistance_fOhm_m2": 1.89, "conductance_per_fOhm_m2": 0.3202, "perfect_crystal's_ballistic_conductance_per_fOhm_m2": 0.814, "percent_of_channels_reflected": 60.7, "program's_estimate_of_the_k_sum's_error_in_the_conductance_percent": 0.6}, "LAK": {"specific_resistance_fOhm_m2": 2.07, "conductance_per_fOhm_m2": 0.3014, "perfect_crystal's_ballistic_conductance_per_fOhm_m2": 0.801, "percent_of_channels_reflected": 62.4, "program's_estimate_of_the_k_sum's_error_in_the_conductance_percent": 0.6}}, "range_across_methods_as_percent_of_their_mean": 8.9, "resistivity_that_one_such_boundary_across_a_line_every_10_nm_would_add_uOhm_cm": {"r²SCAN": 19.7, "PBEsol": 18.9, "LAK": 20.7}, "copper_calculated_likewise": {"boundary": "Σ5 (210)[001] symmetric tilt boundary", "specific_resistance_fOhm_m2": {"r²SCAN": 0.142, "PBEsol": 0.14, "LAK": 0.146}, "this_boundary's_over_that": {"r²SCAN": 14, "PBEsol": 13, "LAK": 14}}, "the_boundary": {"about": "In r²SCAN, for the clean boundary in the periodic bicrystal. A bond joins unlike atoms within 2.88 Å. An atom is disturbed if its neighbours lie, as a root mean square, over a tenth of the shortest bond from their places in either grain.", "lattice_constants_A": [5.316, 5.316, 5.316], "energy_J_m2": 1.311, "excess_volume_A3_per_A2": 0.17, "repeat's_area_A2": 52.9, "the_boundary's_plane_is": "no mirror or glide plane", "disturbed_atoms_per_nm2": 56.8, "net_bonds_missing_per_nm2": 5.7, "shortest_distances_A": {"bicrystal": {"Co–Co": 2.63, "Co–Si": 2.2, "Si–Si": 2.28}, "bulk": {"Co–Co": 3.76, "Co–Si": 2.3, "Si–Si": 2.66}}}, "its_electrons": {"method": "r²SCAN", "percent_reflected_at_0.15_eV_below_the_Fermi_level_at_it_and_0.15_eV_above": [62, 61, 60], "least_and_most_Bader_charge_e": {"between_the_crystals": {"Si": [0.23, 0.78], "Co": [-1.25, -0.25]}, "in_the_lower_crystal": {"Si": 0.58, "Co": -1.16}}}, "structure": {"repeat_in_the_plane_A": [[6.1379, 5.7414, 0.0], [-3.0689, 5.7414, 0.0]], "lower_crystal": {"fills_the_heights_below_A": 2.911, "vectors_A": [[-3.0689, 5.7414, 0.0], [-6.1379, -5.7414, 0.0], [0.0, -3.6909, 0.7103]], "atoms_A": [["Co", 1.849, 4.752, 3.976], ["Si", 2.616, 5.162, 6.107], ["Si", 4.151, 5.982, 10.369]]}, "atoms_between_A": [["Si", 4.148, 8.443, 3.263], ["Si", 2.616, 2.701, 3.269], ["Co", 1.848, 8.438, 3.27], ["Si", 4.145, 4.749, 3.961], ["Si", -0.455, 4.75, 3.983], ["Co", 1.843, 4.749, 3.973], ["Si", 1.081, 6.798, 4.693], ["Si", -0.45, 1.069, 4.684], ["Co", -1.221, 6.804, 4.689], ["Si", 1.075, 3.114, 5.402], ["Si", 2.608, 8.842, 5.402], ["Co", -1.231, 3.107, 5.406], ["Co", 4.918, 5.17, 6.081], ["Si", 2.614, 5.155, 6.098], ["Si", -1.981, 5.166, 6.115], ["Si", -0.461, 7.22, 6.814], ["Si", 4.151, 7.211, 6.831], ["Co", 1.845, 7.19, 6.844], ["Si", 1.059, 9.261, 7.472], ["Si", -0.471, 3.514, 7.531], ["Co", 1.825, 3.535, 7.542], ["Si", 5.698, 5.577, 8.18], ["Co", -1.201, 5.585, 8.267], ["Si", 1.109, 5.581, 8.305], ["Si", 1.085, 1.901, 8.954], ["Si", 2.602, 7.591, 8.964], ["Co", 4.918, 7.612, 9.009], ["Co", 1.839, 9.651, 9.556], ["Si", -2.008, 3.935, 9.634], ["Si", 2.593, 3.912, 9.649], ["Si", 4.144, 5.951, 10.282], ["Si", -0.45, 5.99, 10.338], ["Co", 1.904, 5.963, 10.556], ["Si", -0.485, 2.383, 11.052], ["Si", 1.085, 8.085, 11.056], ["Co", 1.815, 2.288, 11.148], ["Si", 2.483, 10.147, 11.604], ["Si", 0.952, 4.359, 11.786], ["Co", -1.365, 4.359, 11.84], ["Si", -2.099, 6.383, 12.392], ["Co", 0.283, 6.45, 12.587], ["Si", 3.433, 5.499, 12.618], ["Co", 1.24, 9.106, 13.227], ["Si", 2.125, 2.99, 13.384], ["Si", 3.561, 9.018, 13.482], ["Si", 1.92, 7.133, 14.109], ["Co", 4.161, 6.994, 14.193], ["Si", 0.234, 1.352, 14.43], ["Co", -1.81, 5.081, 14.651], ["Si", 0.445, 5.172, 14.721], ["Si", 5.044, 4.951, 14.786], ["Co", 1.199, 3.083, 15.415], ["Si", 0.459, 8.774, 15.512], ["Si", -1.127, 3.063, 15.529], ["Si", -1.074, 6.714, 16.209], ["Co", 1.232, 6.729, 16.239], ["Si", 3.494, 6.719, 16.314], ["Si", 3.53, 10.437, 16.88], ["Co", 4.292, 4.662, 16.909], ["Si", 1.977, 4.664, 16.928], ["Si", 0.454, 2.646, 17.612], ["Co", 4.288, 8.398, 17.637], ["Si", 1.986, 8.369, 17.67], ["Co", -1.855, 6.327, 18.312], ["Si", 0.45, 6.31, 18.357], ["Si", 5.049, 6.322, 18.349], ["Si", -1.085, 4.284, 19.069], ["Si", 3.518, 4.269, 19.055], ["Co", 1.214, 4.256, 19.058], ["Si", 1.982, 2.212, 19.761], ["Si", 3.519, 7.964, 19.774], ["Co", 1.209, 7.955, 19.776], ["Si", 1.987, 5.905, 20.475], ["Si", -2.616, 5.916, 20.466], ["Co", 4.287, 5.911, 20.478], ["Si", 1.987, 9.604, 21.181], ["Si", 0.448, 3.859, 21.194], ["Co", -1.854, 3.865, 21.191]], "upper_crystal": {"fills_the_heights_above_A": 21.544, "vectors_A": [[3.0689, -5.7414, 0.0], [6.1379, 5.7414, 0.0], [0.0, 3.6909, 0.7103]], "atoms_A": [["Co", 1.22, 6.731, 16.216], ["Si", 0.453, 6.321, 18.347], ["Si", -1.082, 5.5, 22.609]]}}, "run_times": ["r²SCAN relaxation between two leads, in our DFT code (138 atoms): 13 s on one H200.", "r²SCAN transmission in our DFT code (204 atoms): 2,390 s on one H200.", "PBEsol transmission in our DFT code (204 atoms): 615 s on one H200.", "LAK transmission in our DFT code (204 atoms): 3,095 s on one H200."]}